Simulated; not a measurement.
{"formula": "CaLaYAg", "space_group": "P4mm", "property": "plasma frequency and Fermi velocity", "method": {"name": "r²SCAN", "program": "The DFT code and BoltzTraP2 26.3.1", "known_error": "In our tests on 28 metals, its plasma frequencies missed the measured ones by 13% in the median and were mostly too high, most of all in the magnets Fe and FeSn, at 1.7 and 2.6 times the measured."}, "notes": ["BoltzTraP2 interpolated the bands from 10780 irreducible k-points. The sums over the Fermi surface are at 300 K, without spin–orbit coupling. The plasma frequency is Drude's, unscreened. All electrons are taken to have one mean free path λ, which isn't calculated. Correlations that make electrons heavier are left out.", "These are the figures of the magnetic order that is given, and can change much with that order.", "The remaining notes are on the crystal's structure and ground state.", "r²SCAN can give a metal moments that are too large, or that the real one lacks, and can choose the wrong order."], "caution": "The crystal's structure or ground state is in some doubt; see the notes after the results.", "values": {"plasma_frequency_eV": 2.06, "rms_fermi_velocity_1e5_m_per_s": 2.41, "resistivity_times_mean_free_path_1e-16_ohm_m2": 31.3, "lowest_plasma_frequency_eV": 1.34, "highest_plasma_frequency_eV": 2.34, "resistivity_times_mean_free_path_along_best_axis_1e-16_ohm_m2": 25.2, "resistivity_times_mean_free_path_along_worst_axis_1e-16_ohm_m2": 60.5, "spin_polarisation_of_current_percent": 6}, "structure": {"cell": {"a": 3.683, "c": 9.277}, "sites": [["Ca", "1a", 0, 0, 0], ["La", "1b", 0.5, 0.5, 0.3314], ["Y", "1a", 0, 0, 0.6129], ["Ag", "1b", 0.5, 0.5, 0.7913]], "relaxed_in": "r²SCAN", "starting_structure": "a calculated one from the Alexandria database"}, "ground_state": {"method": "r²SCAN", "program": "dft", "energy_above_hull_meV_per_atom": 42, "magnetic_order": "ferrimagnetic", "kind_of_order_is_decided_in_this_method": false}, "notes_on_the_results": {"notes": ["The plasma frequency is 2.34 eV in the ab plane and 1.34 along c, with a root mean square of 2.06.", "The resistivity times λ is 25.2 × 10⁻¹⁶ Ω m² in the ab plane and 60.5 along c, with a harmonic mean of 31.3.", "The mean plasma frequency is 1.50 eV for the majority spin and 1.41 eV for the minority spin, which add in squares. In these sums the two spins have 0.47 and 0.41 states per eV and atom, with root-mean-square velocities of 2.39 and 2.42 × 10⁵ m/s. With one relaxation time, the current's spin polarisation is 6%, in favour of the majority spin.", "The remaining notes are on the crystal's structure and ground state.", "The magnetic order is undecided, since a rougher run with opposed spins, which are slight within the atomic spheres, ended near or below parallel spins and wasn't followed up.", "In its magnetic order, a distortion shifts atoms by up to 0.03 Å, which is averaged out in the structure that is given."]}, "run_times": {"this_property": ["r²SCAN single point with band energies, 34 runs (16 atoms, 864 k-points, spin-polarised): from 6.5 min (bands at 37 k-points) to 12 min (bands at 673 k-points) on 16 vCPUs (AMD EPYC), summing to 5.4 h.", "BoltzTraP2, band interpolation and Boltzmann transport, 5 runs (16 atoms): from 4 s (23 bands, 37 irreducible k-points) to 17 s (24 bands, 1,323 irreducible k-points) on 4 vCPUs (AMD EPYC), summing to 39 s.", "BoltzTraP2, band interpolation and Boltzmann transport, 2 runs (16 atoms, 24 bands): 61 s (3,900 irreducible k-points) and 6.1 min (10,780 irreducible k-points) on 32 vCPUs.", "Together these used 90 vCPU-hours."]}}